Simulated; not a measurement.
{"formula": "V12CrGe3", "space_group": "Pmmm", "property": "Bader charges", "method": {"name": "r²SCAN, with Bader's analysis of the density", "program": "our DFT code", "known_error": "In our tests on over 100 crystals, our DFT code's and VASP's mean charges of an element differed by 0.01 e in the median, and by about 0.3 e at most, in perchlorates, where our DFT code's match a calculation with all the electrons."}, "notes": ["Sites are numbered by element in the order of the structure's list, and are given only where an element's atoms differ by 0.05 e or more.", "A Bader charge is not an oxidation state: in a salt it's usually smaller, and in an alloy it also counts how the atoms share the space.", "Our own script averages the atoms' charges, and gives any maximum of the density on a bond between two like atoms of a non-metal or metalloid to those atoms.", "Electrons between the atoms, as in an electride, count as an atom's unless the density has a maximum there.", "The remaining notes are on the crystal's structure and ground state.", "r²SCAN puts the magnetic metals Cr, Fe and Co too low in energy beside many of their compounds, so one that has been made can seem unstable, most of all where that element is among its competing phases.", "r²SCAN can give a metal moments that are too large, or that the real one lacks, and can choose the wrong order."], "structure": {"cell": {"a": 4.715, "b": 4.738, "c": 9.443}, "sites": [["V", "2i", 0.2563, 0, 0], ["V", "2j", 0.2505, 0, 0.5], ["V", "2r", 0, 0.5, 0.1193], ["V", "2r", 0, 0.5, 0.372], ["V", "4v", 0.5, 0.2572, 0.246], ["Cr", "1f", 0.5, 0.5, 0], ["Ge", "1h", 0.5, 0.5, 0.5], ["Ge", "2q", 0, 0, 0.2504]], "relaxed_in": "r²SCAN", "starting_structure": "a calculated one from the Alexandria database"}, "values": {"mean_charges_e": {"V": 0.42, "Cr": -0.79, "Ge": -1.4}, "charges_of_unlike_sites_e": {"V1": 0.37, "V2": 0.48, "V3": 0.37, "V4": 0.46, "V5": 0.41}, "mean_basin_volumes_Å3": {"V": 11.8, "Cr": 15.0, "Ge": 18.2}}, "ground_state": {"method": "r²SCAN", "program": "our DFT code", "energy_above_hull_meV_per_atom": 5, "magnetic_order": "ferrimagnetic"}, "run_times": {"this_property": ["Our DFT code, r²SCAN single point with Bader charges (16 atoms, 448 k-points, spin-polarised): 2.0 min on 16 vCPUs (AMD EPYC)."]}}